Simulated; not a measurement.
{"molecule": "BMe2F", "what": "The cross section and rate for the ionisation of fluorodimethylborane by electrons, with its polarisability, in the gas", "formula": "C2H6BF", "ligands": {"Me": "methyl"}, "about": "Each species is calculated as one molecule in vacuum, in its lowest form found. Molecules are chosen to fill series, and some have never been made.", "series": ["The ions of MMe2F, in the gas", "The ions of BFX2, in the gas", "The ions of BMe2X, in the gas", "The ions of BMeₙF, in the gas", "The ions of BMe₃₋ₙFₙ, in the gas"], "method": {"structure": "The lowest form found of the neutral, a singlet, from starts that the learned potential OrbMol-v2 proposed. It was relaxed in ωB97X-D3(BJ), in PySCF.", "cross_section": "The binary-encounter-Bethe (BEB) model of Kim and Rudd (Phys. Rev. A 50, 3954), a formula with no fitted constant, on the binding and kinetic energies of Hartree–Fock orbitals from PySCF 2.15.1. Those are in def2-TZVP. The level with the largest share (99%) of the orbital that ωB97X-D3(BJ)'s ion lacks is moved to ωB97M-V's vertical ionisation energy, as is any that lies above that, and the others keep Hartree–Fock's energies, which are often too deep. The rates depend strongly on those levels, so they're rougher than the peak. It's the total over all the ions that a collision gives, but leaves out excitation followed by autoionisation. Orbitals of like energies are listed together.", "on_G₀W₀'s_levels": "The same sum, on ωB97X-D3(BJ)'s orbitals in that basis, with their binding energies from PySCF's G₀W₀ (density-fitted, by analytic continuation), and with no level moved. Each estimates a band of the photoelectron spectrum, without spin–orbit coupling, though beyond about 20 eV a real band often breaks up into satellites. Levels that DFT puts deeper than 40 eV only keep DFT's energies, and are marked so. A level's make-up is Löwdin's, in the free atoms' orbitals.", "dipole_and_polarisability": "ωB97M-V without its VV10 term, in PySCF, with all electrons in x2c-TZVPPall and diffuse functions. The polarisability is the electronic part alone, from the dipole in small static fields."}, "checks_against_measurements": ["On 13 measured peak cross sections of main-group molecules (etchants, CO2 and halides of Si, Ga, Ge and Sn), BEB on Hartree–Fock's levels is off by a mean of 1.54 Å² (20.6%), and it misses the limits that were set beforehand (20% in values, 50% in their differences, and 85% of those with the right sign). Its mean signed error is -9.8%, and its largest is 3.71 Å². Its differences between related molecules are 38% off, and 10 of the 11 that are clearly not zero have the right sign. On those 13, BEB on G₀W₀'s levels is off by 22.7%, and misses the limits too. On 7 more (alcohols, oxides of nitrogen and C2H2), which are too few to judge, the two are off by 12.5% and 20.6%, or 16.1% and 19.5% with a rough value for SiMe4.", "The rates, and the cross sections away from the peak, aren't checked.", "On 240 measured photoelectron bands up to 20 eV, of 50 small closed-shell molecules with no metal (matched in order), G₀W₀ is off by a mean of 0.24 eV (1.6%) and at most 1.0 eV, which passes the limit of 3% that was set beforehand. On 58 measured first bands of closed shells, many with heavy atoms, G₀W₀ is off by a mean of 0.15 eV (1.3%) and at most 0.5 eV, which passes the limit of 3% that was set beforehand. Radicals' aren't checked.", "On 16 measured polarisabilities (of hydrides, halides, three metallocenes and OsO4), ωB97M-V is off by a mean of 0.31 Å³ (3.6%), which passes the limit of 6% that was set beforehand, as do its trends. It had no case like this one, so this counts as unchecked."], "vertical_ionisation_energy_eV": {"ωB97M-V": 11.18, "PBE0-D3(BJ)": 10.99, "r²SCAN-D4": 10.77, "B2GP-PLYP-D3(BJ)": 11.23, "CCSD(T)": 11.4}, "Hartree–Fock_orbitals_[binding_eV,kinetic_eV,electrons]": [[12.4, 40.0, 2, "moved to the ionisation energy"], [14.6, 32.1, 4], [14.8, 28.1, 2], [15.2, 29.2, 2], [16.1, 28.5, 2], [17.9, 75.1, 2], [18.4, 73.4, 2], [20.5, 75.5, 2], [25.5, 34.2, 2], [26.5, 34.2, 2], [43.3, 103.0, 2], [207.9, 296.7, 2], [304.7, 435.8, 4], [715.1, 1013.3, 2]], "BEB_cross_section_Å²": {"12 eV": 0.0712, "15 eV": 0.397, "20 eV": 2.04, "30 eV": 4.84, "50 eV": 7.41, "70 eV": 8.14, "100 eV": 8.14, "200 eV": 6.7, "500 eV": 4.05, "1000 eV": 2.49}, "its_peak": {"eV": 84, "Å²": 8.22}, "BEB_rate_coefficient_for_Maxwellian_electrons_m³_per_s": {"kT = 2 eV": {"value": 7.3e-17, "with_the_methods'_highest_and_lowest_ionisation_energies": [6.7e-17, 8.7e-17]}, "kT = 3 eV": {"value": 8.3e-16, "with_the_methods'_highest_and_lowest_ionisation_energies": [7.9e-16, 9.1e-16]}, "kT = 5 eV": {"value": 7.1e-15, "with_the_methods'_highest_and_lowest_ionisation_energies": [7e-15, 7.5e-15]}, "kT = 10 eV": {"value": 4.6e-14, "with_the_methods'_highest_and_lowest_ionisation_energies": [4.6e-14, 4.7e-14]}}, "on_G₀W₀'s_levels": {"G₀W₀_levels_[binding_eV,kinetic_eV,electrons,make-up]": [[11.5, 46.3, 2, "56% C 2p"], [13.8, 37.1, 4, "52% C 2p, 30% H 1s"], [14.1, 27.5, 2, "58% C 2p, 38% H 1s"], [14.4, 41.4, 2, "44% C 2p, 28% H 1s"], [15.2, 28.5, 2, "59% C 2p, 23% H 1s"], [16.2, 63.4, 4, "66% F 2p"], [18.5, 75.4, 2, "74% F 2p"], [22.7, 35.0, 2, "49% C 2s, 33% H 1s"], [23.4, 34.9, 2, "49% C 2s, 32% H 1s"], [37.4, 103.4, 2, "82% F 2s"], [187.5, 296.2, 2, "99% B 1s", "DFT's"], [278.8, 435.4, 4, "99% C 1s", "DFT's"], [673.5, 1012.8, 2, "100% F 1s", "DFT's"]], "BEB_cross_section_Å²": {"12 eV": 0.0329, "15 eV": 0.469, "20 eV": 2.35, "30 eV": 5.4, "50 eV": 8.11, "70 eV": 8.85, "100 eV": 8.83, "200 eV": 7.25, "500 eV": 4.37, "1000 eV": 2.68}, "its_peak": {"eV": 82, "Å²": 8.94}, "BEB_rate_coefficient_for_Maxwellian_electrons_m³_per_s": {"kT = 2 eV": 7.5e-17, "kT = 3 eV": 9.1e-16, "kT = 5 eV": 8e-15, "kT = 10 eV": 5.1e-14}, "agreement": "Its first level, at 11.55 eV, is 3% above ωB97M-V's vertical ionisation energy. Its peak is 9% above that on Hartree–Fock's levels, and its rate at kT = 3 eV is 10% above theirs."}, "in_ωB97M-V": {"dipole_moment_D": 1.38, "mean_polarisability_Å³": 6.05}, "atoms_in_ωB97X-D3(BJ)_Å": "B 0.000 0.000 0.000; C 1.134 -0.663 -0.858; H 1.998 -0.008 -0.993; H 0.724 -0.863 -1.857; H 1.461 -1.625 -0.457; C -1.031 -0.784 0.886; H -0.559 -0.985 1.857; H -1.945 -0.217 1.079; H -1.286 -1.758 0.461; F -0.094 1.341 -0.029", "run_times": ["ωB97X-D3(BJ) relaxations of a neutral species, with its vibrations, and its single points in four functionals and with spin–orbit coupling, and its ions at that structure, its Hartree–Fock orbitals and its dipole in small fields, in PySCF (10 atoms): 576 s on 4 vCPUs (AMD EPYC).", "ωB97X-D3(BJ) single points of a neutral and its cation, with the neutral's Hartree–Fock orbitals and G0W0 levels, in PySCF (10 atoms): 16 s on 4 vCPUs (AMD EPYC)."]}